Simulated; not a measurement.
{"material": "amorphous Ta₀.₅Y₀.₅O₁.₂₂N₀.₅₂ on GaN", "family": "amorphous insulators on GaN and silicon carbide", "design": {"channel": "GaN", "host": "Ta", "guest": "Y", "share": 0.5, "nitrogen": 0.3}, "what": "one periodic stack of amorphous Ta₀.₅Y₀.₅O₁.₂₂N₀.₅₂ and GaN(0001), with two interfaces", "formula": "Ga120Ta19Y19H18N142O52", "method": "Quenched from the melt with the learned potential PET-MAD, and partly relaxed in r²SCAN with the channel's inner planes held. The barriers use this stack's line-up, HSE06 edges for the channel, and dielectric-dependent PBE0 edges for the vibrating glass. The channel is two mirrored halves, whose backs are capped with hydrogen and face each other across a gap.", "check_against_measurements": {"summary": "Barriers for holes were compared with 18 photoemission values from three groups, mostly of simple oxides on GaN. A change of insulator within one group's values was 0.63 eV off, against 1.03 eV for predicting no change, but among the metal oxides alone it was hardly better than predicting no change. Barriers for electrons failed the same check (1.6 eV off, no better than no change), and oxynitrides, the interface's own dipole and the other properties are unchecked.", "properties": {"barrier for holes": {"bar": "missed, with an error in a change of 0.63 eV, where 0.5 was allowed and predicting no change gives 1.03", "least_change_taken_as_resolved": "0.65 eV"}}, "failed": {"barrier for electrons": "an error in a change of 1.63 eV, against a bar of 0.50 and 1.60 for predicting no change"}}, "known_limit": "Against 12 measured cases on GaN and SiC, ten of this method's conduction edges were within about 0.8 eV, as often high as low. MgO's was about 3 eV too low, and that of an oxide of Al and Ti 1.5 eV too high. So a change in the barrier for electrons between insulators was no better than predicting none.", "caveats": ["By our own rule, a cell is partly crystallised if its cations' strongest Bragg peak is over half a perfect crystal's. Glassy ones have 0.15 to 0.4 of it, and some lie between.", "The hybrid's gaps of these glasses can miss those of real films by about 2 eV either way. Silica's is 9.9 eV against a measured 8.9 (Afanas'ev and Stesmans, 2000), and MgO's barriers on GaN are 2.3 eV for holes and 0.1 for electrons, against a measured 1.2 and 2.8 (Supardan and colleagues, 2019)."], "against_photoemission": "This very pair wasn't compared. In the check's Ta₂O₅ on GaN, the insulator's conduction edge over the channel's valence edge is 0.78 eV above one group's measured value, and the barrier for holes is 0.44 eV above one group's measured value. Nitrogen moves the valence edge, and this design may miss by another amount.", "quench_ps": 13.8, "partly_crystallised": false, "strongest_bragg_peak_of_the_cations": 0.277, "barriers_ev": {"electrons": 0.69, "holes": 0.311}, "r2scan_gap_at_one_k_point_ev": 2.387, "largest_force_left_ev_angstrom": 0.348, "structure_from_learned_potential": {"lattice_angstrom": [[9.567, 5.524, 0.0], [-9.567, 5.524, 0.0], [0.0, 0.0, 45.576]], "sites_fractional": [["Ga", 0.9995, 0.5038, 0.6172], ["Ga", 0.1749, 0.8371, 0.6184], ["Ga", 0.9929, 0.9946, 0.6177], ["Ga", 0.1627, 0.3352, 0.6117], ["Ga", 0.332, 0.6712, 0.6136], ["Ga", 0.3246, 0.1649, 0.6136], ["Ga", 0.4916, 0.4973, 0.618], ["Ga", 0.6631, 0.8295, 0.6135], ["Ga", 0.5045, 0.0036, 0.6176], ["Ga", 0.6609, 0.3304, 0.6165], ["Ga", 0.8311, 0.6638, 0.6153], ["Ga", 0.8267, 0.1591, 0.613], ["N", 0.1626, 0.6678, 0.6014], ["N", 0.3349, 0.0018, 0.6023], ["N", 0.1565, 0.1628, 0.6005], ["N", 0.3323, 0.5027, 0.601], ["N", 0.5004, 0.8356, 0.6009], ["N", 0.4955, 0.3337, 0.6024], ["N", 0.6624, 0.66, 0.6017], ["N", 0.831, 0.9943, 0.6005], ["N", 0.6636, 0.1679, 0.6007], ["N", 0.8296, 0.4974, 0.6024], ["N", 0.0021, 0.8317, 0.6039], ["N", 0.9936, 0.3342, 0.6015], ["Ga", 0.1654, 0.6669, 0.5588], ["Ga", 0.3337, 0.9994, 0.5592], ["Ga", 0.1648, 0.1653, 0.5581], ["Ga", 0.3345, 0.501, 0.5582], ["Ga", 0.5004, 0.8344, 0.5584], ["Ga", 0.5001, 0.3341, 0.5591], ["Ga", 0.6659, 0.6651, 0.5588], ["Ga", 0.8338, 0.9991, 0.5581], ["Ga", 0.6653, 0.1666, 0.5585], ["Ga", 0.8329, 0.4992, 0.5591], ["Ga", 0.0011, 0.8336, 0.5597], ["Ga", 0.9986, 0.3341, 0.5584], ["N", 0.0, 0.5, 0.5446], ["N", 0.1667, 0.8333, 0.5446], ["N", 0.0, 0.0, 0.5446], ["N", 0.1667, 0.3333, 0.5446], ["N", 0.3333, 0.6667, 0.5446], ["N", 0.3333, 0.1667, 0.5446], ["N", 0.5, 0.5, 0.5446], ["N", 0.6667, 0.8333, 0.5446], ["N", 0.5, 0.0, 0.5446], ["N", 0.6667, 0.3333, 0.5446], ["N", 0.8333, 0.6667, 0.5446], ["N", 0.8333, 0.1667, 0.5446], ["Ga", 0.0, 0.5, 0.5016], ["Ga", 0.1667, 0.8333, 0.5016], ["Ga", 0.0, 0.0, 0.5016], ["Ga", 0.1667, 0.3333, 0.5016], ["Ga", 0.3333, 0.6667, 0.5016], ["Ga", 0.3333, 0.1667, 0.5016], ["Ga", 0.5, 0.5, 0.5016], ["Ga", 0.6667, 0.8333, 0.5016], ["Ga", 0.5, 0.0, 0.5016], ["Ga", 0.6667, 0.3333, 0.5016], ["Ga", 0.8333, 0.6667, 0.5016], ["Ga", 0.8333, 0.1667, 0.5016], ["N", 0.1667, 0.6667, 0.4876], ["N", 0.3333, 1.0, 0.4876], ["N", 0.1667, 0.1667, 0.4876], ["N", 0.3333, 0.5, 0.4876], ["N", 0.5, 0.8333, 0.4876], ["N", 0.5, 0.3333, 0.4876], ["N", 0.6667, 0.6667, 0.4876], ["N", 0.8333, 1.0, 0.4876], ["N", 0.6667, 0.1667, 0.4876], ["N", 0.8333, 0.5, 0.4876], ["N", 0.0, 0.8333, 0.4876], ["N", 1.0, 0.3333, 0.4876], ["Ga", 0.1667, 0.6667, 0.4447], ["Ga", 0.3333, 1.0, 0.4447], ["Ga", 0.1667, 0.1667, 0.4447], ["Ga", 0.3333, 0.5, 0.4447], ["Ga", 0.5, 0.8333, 0.4447], ["Ga", 0.5, 0.3333, 0.4447], ["Ga", 0.6667, 0.6667, 0.4447], ["Ga", 0.8333, 1.0, 0.4447], ["Ga", 0.6667, 0.1667, 0.4447], ["Ga", 0.8333, 0.5, 0.4447], ["Ga", 0.0, 0.8333, 0.4447], ["Ga", 1.0, 0.3333, 0.4447], ["N", 0.0, 0.5, 0.4306], ["N", 0.1667, 0.8333, 0.4306], ["N", 0.0, 0.0, 0.4306], ["N", 0.1667, 0.3333, 0.4306], ["N", 0.3333, 0.6667, 0.4306], ["N", 0.3333, 0.1667, 0.4306], ["N", 0.5, 0.5, 0.4306], ["N", 0.6667, 0.8333, 0.4306], ["N", 0.5, 0.0, 0.4306], ["N", 0.6667, 0.3333, 0.4306], ["N", 0.8333, 0.6667, 0.4306], ["N", 0.8333, 0.1667, 0.4306], ["Ga", 0.0, 0.5, 0.3877], ["Ga", 0.1667, 0.8333, 0.3877], ["Ga", 0.0, 0.0, 0.3877], ["Ga", 0.1667, 0.3333, 0.3877], ["Ga", 0.3333, 0.6667, 0.3877], ["Ga", 0.3333, 0.1667, 0.3877], ["Ga", 0.5, 0.5, 0.3877], ["Ga", 0.6667, 0.8333, 0.3877], ["Ga", 0.5, 0.0, 0.3877], ["Ga", 0.6667, 0.3333, 0.3877], ["Ga", 0.8333, 0.6667, 0.3877], ["Ga", 0.8333, 0.1667, 0.3877], ["N", 0.1667, 0.6667, 0.3736], ["N", 0.3333, 1.0, 0.3736], ["N", 0.1667, 0.1667, 0.3736], ["N", 0.3333, 0.5, 0.3736], ["N", 0.5, 0.8333, 0.3736], ["N", 0.5, 0.3333, 0.3736], ["N", 0.6667, 0.6667, 0.3736], ["N", 0.8333, 1.0, 0.3736], ["N", 0.6667, 0.1667, 0.3736], ["N", 0.8333, 0.5, 0.3736], ["N", 0.0, 0.8333, 0.3736], ["N", 1.0, 0.3333, 0.3736], ["H", 0.3333, 1.0, 0.3513], ["H", 0.1667, 0.1667, 0.3513], ["H", 0.3333, 0.5, 0.3513], ["H", 0.5, 0.8333, 0.3513], ["H", 0.6667, 0.6667, 0.3513], ["H", 0.6667, 0.1667, 0.3513], ["H", 0.8333, 0.5, 0.3513], ["H", 0.0, 0.8333, 0.3513], ["H", 1.0, 0.3333, 0.3513], ["Ga", 0.0058, 0.502, 0.9991], ["Ga", 0.1663, 0.8324, 0.9998], ["Ga", 0.0026, 0.0003, 0.0005], ["Ga", 0.1697, 0.3304, 0.0013], ["Ga", 0.3403, 0.6708, 0.9977], ["Ga", 0.3332, 0.1656, 0.0001], ["Ga", 0.5006, 0.4974, 0.999], ["Ga", 0.672, 0.8377, 0.0016], ["Ga", 0.5044, 0.0027, 0.0045], ["Ga", 0.6665, 0.3341, 0.0007], ["Ga", 0.8368, 0.6705, 1.0], ["Ga", 0.8352, 0.1678, 0.0019], ["N", 0.1718, 0.668, 0.0135], ["N", 0.3333, 0.0001, 0.0144], ["N", 0.1683, 0.1648, 0.0149], ["N", 0.3364, 0.5015, 0.0132], ["N", 0.5037, 0.8339, 0.0149], ["N", 0.4992, 0.3327, 0.0141], ["N", 0.6668, 0.6654, 0.0132], ["N", 0.8378, 0.0026, 0.0152], ["N", 0.671, 0.1714, 0.0158], ["N", 0.8366, 0.5019, 0.0131], ["N", 0.0014, 0.8339, 0.0148], ["N", 0.0036, 0.3347, 0.0139], ["Ga", 0.1677, 0.6669, 0.0564], ["Ga", 0.3323, 1.0, 0.0573], ["Ga", 0.1668, 0.1662, 0.0574], ["Ga", 0.3342, 0.5009, 0.0564], ["Ga", 0.4999, 0.8322, 0.0575], ["Ga", 0.4997, 0.3333, 0.057], ["Ga", 0.6666, 0.666, 0.0567], ["Ga", 0.8342, 0.0003, 0.0576], ["Ga", 0.6678, 0.1679, 0.058], ["Ga", 0.8343, 0.5005, 0.0565], ["Ga", 0.0003, 0.8334, 0.0572], ["Ga", 0.0007, 0.334, 0.057], ["N", 0.0, 0.5, 0.071], ["N", 0.1667, 0.8333, 0.071], ["N", 0.0, 0.0, 0.071], ["N", 0.1667, 0.3333, 0.071], ["N", 0.3333, 0.6667, 0.071], ["N", 0.3333, 0.1667, 0.071], ["N", 0.5, 0.5, 0.071], ["N", 0.6667, 0.8333, 0.071], ["N", 0.5, 0.0, 0.071], ["N", 0.6667, 0.3333, 0.071], ["N", 0.8333, 0.6667, 0.071], ["N", 0.8333, 0.1667, 0.071], ["Ga", 0.0, 0.5, 0.114], ["Ga", 0.1667, 0.8333, 0.114], ["Ga", 0.0, 0.0, 0.114], ["Ga", 0.1667, 0.3333, 0.114], ["Ga", 0.3333, 0.6667, 0.114], ["Ga", 0.3333, 0.1667, 0.114], ["Ga", 0.5, 0.5, 0.114], ["Ga", 0.6667, 0.8333, 0.114], ["Ga", 0.5, 0.0, 0.114], ["Ga", 0.6667, 0.3333, 0.114], ["Ga", 0.8333, 0.6667, 0.114], ["Ga", 0.8333, 0.1667, 0.114], ["N", 0.1667, 0.6667, 0.128], ["N", 0.3333, 1.0, 0.128], ["N", 0.1667, 0.1667, 0.128], ["N", 0.3333, 0.5, 0.128], ["N", 0.5, 0.8333, 0.128], ["N", 0.5, 0.3333, 0.128], ["N", 0.6667, 0.6667, 0.128], ["N", 0.8333, 1.0, 0.128], ["N", 0.6667, 0.1667, 0.128], ["N", 0.8333, 0.5, 0.128], ["N", 0.0, 0.8333, 0.128], ["N", 1.0, 0.3333, 0.128], ["Ga", 0.1667, 0.6667, 0.171], ["Ga", 0.3333, 1.0, 0.171], ["Ga", 0.1667, 0.1667, 0.171], ["Ga", 0.3333, 0.5, 0.171], ["Ga", 0.5, 0.8333, 0.171], ["Ga", 0.5, 0.3333, 0.171], ["Ga", 0.6667, 0.6667, 0.171], ["Ga", 0.8333, 1.0, 0.171], ["Ga", 0.6667, 0.1667, 0.171], ["Ga", 0.8333, 0.5, 0.171], ["Ga", 0.0, 0.8333, 0.171], ["Ga", 1.0, 0.3333, 0.171], ["N", 0.0, 0.5, 0.185], ["N", 0.1667, 0.8333, 0.185], ["N", 0.0, 0.0, 0.185], ["N", 0.1667, 0.3333, 0.185], ["N", 0.3333, 0.6667, 0.185], ["N", 0.3333, 0.1667, 0.185], ["N", 0.5, 0.5, 0.185], ["N", 0.6667, 0.8333, 0.185], ["N", 0.5, 0.0, 0.185], ["N", 0.6667, 0.3333, 0.185], ["N", 0.8333, 0.6667, 0.185], ["N", 0.8333, 0.1667, 0.185], ["Ga", 0.0, 0.5, 0.2279], ["Ga", 0.1667, 0.8333, 0.2279], ["Ga", 0.0, 0.0, 0.2279], ["Ga", 0.1667, 0.3333, 0.2279], ["Ga", 0.3333, 0.6667, 0.2279], ["Ga", 0.3333, 0.1667, 0.2279], ["Ga", 0.5, 0.5, 0.2279], ["Ga", 0.6667, 0.8333, 0.2279], ["Ga", 0.5, 0.0, 0.2279], ["Ga", 0.6667, 0.3333, 0.2279], ["Ga", 0.8333, 0.6667, 0.2279], ["Ga", 0.8333, 0.1667, 0.2279], ["N", 0.1667, 0.6667, 0.242], ["N", 0.3333, 1.0, 0.242], ["N", 0.1667, 0.1667, 0.242], ["N", 0.3333, 0.5, 0.242], ["N", 0.5, 0.8333, 0.242], ["N", 0.5, 0.3333, 0.242], ["N", 0.6667, 0.6667, 0.242], ["N", 0.8333, 1.0, 0.242], ["N", 0.6667, 0.1667, 0.242], ["N", 0.8333, 0.5, 0.242], ["N", 0.0, 0.8333, 0.242], ["N", 1.0, 0.3333, 0.242], ["H", 0.3333, 1.0, 0.2644], ["H", 0.1667, 0.1667, 0.2644], ["H", 0.3333, 0.5, 0.2644], ["H", 0.5, 0.8333, 0.2644], ["H", 0.6667, 0.6667, 0.2644], ["H", 0.6667, 0.1667, 0.2644], ["H", 0.8333, 0.5, 0.2644], ["H", 0.0, 0.8333, 0.2644], ["H", 1.0, 0.3333, 0.2644], ["Ta", 0.2729, 0.6434, 0.8705], ["O", 0.8215, 0.6572, 0.6582], ["O", 0.2377, 0.2642, 0.8247], ["O", 0.2935, 0.1784, 0.6532], ["O", 0.5003, 0.2806, 0.8492], ["Ta", 0.9512, 0.6048, 0.7706], ["Ta", 0.8431, 0.0055, 0.936], ["O", 0.8152, 0.4059, 0.8594], ["O", 0.0052, 0.1791, 0.917], ["O", 0.8003, 0.3044, 0.9127], ["N", 0.6376, 0.4448, 0.9025], ["O", 0.9074, 0.747, 0.7835], ["Y", 0.9249, 0.2772, 0.8783], ["O", 0.1533, 0.004, 0.9103], ["O", 0.4544, 0.735, 0.7004], ["O", 0.3733, 0.5877, 0.9004], ["Y", 0.8343, 0.3204, 0.8072], ["N", 0.7059, 0.0066, 0.7461], ["O", 0.007, 0.3411, 0.8343], ["O", 0.2531, 0.0826, 0.7709], ["O", 0.9649, 0.1168, 0.8599], ["O", 0.5199, 0.4719, 0.8108], ["Y", 0.3519, 0.8653, 0.937], ["Y", 0.5589, 0.7749, 0.7426], ["N", 0.5101, 0.1583, 0.9107], ["Ta", 0.1284, 0.1779, 0.673], ["O", 0.5204, 0.2466, 0.73], ["O", 0.6435, 0.8396, 0.8616], ["O", 0.1785, 0.3161, 0.9606], ["O", 0.8937, 0.5774, 0.7269], ["O", 0.1901, 0.6782, 0.7092], ["Ta", 0.6541, 0.1652, 0.9384], ["Y", 0.2576, 0.9549, 0.8681], ["Y", 0.8017, 0.9838, 0.6853], ["O", 0.7718, 0.6691, 0.8383], ["Ta", 0.0162, 0.8408, 0.9357], ["O", 0.652, 0.3169, 0.6576], ["Y", 0.4023, 0.4248, 0.8535], ["N", 0.6724, 0.9993, 0.9151], ["O", 0.7153, 0.7696, 0.7093], ["Ta", 0.4969, 0.3336, 0.93], ["N", 0.5019, 0.9829, 0.6583], ["Ta", 0.7002, 0.6251, 0.7994], ["N", 0.326, 0.3029, 0.9069], ["N", 0.7165, 0.4731, 0.7737], ["Ta", 0.6311, 0.2838, 0.8754], ["N", 0.0009, 0.0003, 0.9584], ["O", 0.6988, 0.8518, 0.9612], ["Ta", 0.0406, 0.1884, 0.8218], ["Ta", 0.1951, 0.6026, 0.7469], ["Ta", 0.605, 0.1056, 0.742], ["N", 0.6511, 0.3219, 0.959], ["Ta", 0.1788, 0.1751, 0.9318], ["O", 0.204, 0.8396, 0.6597], ["Y", 0.1196, 0.9056, 0.8019], ["O", 0.4482, 0.967, 0.72], ["O", 0.0488, 0.865, 0.8513], ["N", 0.988, 0.9998, 0.66], ["O", 0.9789, 0.2028, 0.6956], ["N", 0.9668, 0.9904, 0.8106], ["Ta", 0.1574, 0.0517, 0.7341], ["O", 0.333, 0.5718, 0.8419], ["Y", 0.9787, 0.2656, 0.7411], ["Y", 0.846, 0.5069, 0.933], ["Y", 0.9515, 0.6329, 0.856], ["N", 0.9065, 0.173, 0.7887], ["Y", 0.0209, 0.7041, 0.6863], ["O", 0.1034, 0.503, 0.8905], ["O", 0.9336, 0.5521, 0.8114], ["O", 0.856, 0.6864, 0.9588], ["O", 0.7994, 0.1306, 0.6526], ["N", 0.6696, 0.1376, 0.8585], ["Y", 0.8344, 0.3093, 0.6754], ["O", 0.1769, 0.7233, 0.8507], ["N", 0.3621, 0.6818, 0.9561], ["O", 0.8106, 0.1467, 0.9613], ["O", 0.988, 0.5089, 0.6583], ["N", 0.0137, 0.4646, 0.7652], ["O", 0.3628, 0.6786, 0.766], ["O", 0.9783, 0.6982, 0.9059], ["Y", 0.297, 0.5262, 0.6831], ["N", 0.9814, 0.0333, 0.7449], ["Y", 0.4361, 0.2192, 0.8001], ["O", 0.5111, 0.4892, 0.9569], ["Ta", 0.7011, 0.4169, 0.7338], ["O", 0.1418, 0.7477, 0.7683], ["N", 0.1569, 0.8379, 0.9582], ["Y", 0.5449, 0.6787, 0.9324], ["O", 0.6761, 0.808, 0.654], ["O", 0.325, 0.1798, 0.9588], ["N", 0.6843, 0.7756, 0.7834], ["O", 0.165, 0.3457, 0.6528], ["N", 0.3842, 0.8467, 0.887], ["Ta", 0.8501, 0.9768, 0.7764], ["Ta", 0.3741, 0.8479, 0.6816], ["O", 0.5144, 0.0175, 0.964], ["Y", 0.1842, 0.4858, 0.9352], ["N", 0.2419, 0.2083, 0.7081], ["Ta", 0.5868, 0.9562, 0.8771], ["O", 0.1951, 0.4471, 0.7277], ["O", 0.8453, 0.8733, 0.9093], ["N", 0.4836, 0.5025, 0.6612], ["O", 0.0136, 0.4967, 0.9584], ["N", 0.7698, 0.2785, 0.725], ["O", 0.5972, 0.1644, 0.7815], ["Ta", 0.6623, 0.6515, 0.6759], ["O", 0.32, 0.6828, 0.6534], ["Y", 0.8637, 0.8882, 0.8572], ["Y", 0.4691, 0.2911, 0.683], ["O", 0.6319, 0.4968, 0.706], ["O", 0.3175, 0.0286, 0.8252], ["O", 0.1081, 0.8877, 0.7156]]}, "structure_after_r2scan": {"lattice_angstrom": [[9.567, 5.524, 0.0], [-9.567, 5.524, 0.0], [0.0, 0.0, 45.576]], "sites_fractional": [["Ga", 0.0007, 0.5075, 0.6171], ["Ga", 0.1753, 0.8384, 0.6183], ["Ga", 0.9942, 0.9979, 0.6177], ["Ga", 0.1635, 0.3376, 0.6117], ["Ga", 0.3328, 0.6724, 0.6138], ["Ga", 0.325, 0.1671, 0.6134], ["Ga", 0.493, 0.5003, 0.6177], ["Ga", 0.6644, 0.833, 0.6132], ["Ga", 0.504, 0.0048, 0.6172], ["Ga", 0.6627, 0.3324, 0.6163], ["Ga", 0.8319, 0.6665, 0.6156], ["Ga", 0.8272, 0.162, 0.6133], ["N", 0.1643, 0.6702, 0.6013], ["N", 0.3345, 0.0037, 0.6021], ["N", 0.1574, 0.1657, 0.6003], ["N", 0.3328, 0.5044, 0.6008], ["N", 0.5005, 0.8368, 0.6007], ["N", 0.4967, 0.3356, 0.6023], ["N", 0.6641, 0.6635, 0.6016], ["N", 0.8321, 0.9978, 0.6004], ["N", 0.6641, 0.1694, 0.6006], ["N", 0.8306, 0.5003, 0.6023], ["N", 0.0028, 0.8341, 0.6039], ["N", 0.9944, 0.3369, 0.6016], ["Ga", 0.1657, 0.6672, 0.5588], ["Ga", 0.3336, 0.9997, 0.5592], ["Ga", 0.1647, 0.1656, 0.5581], ["Ga", 0.3346, 0.5013, 0.5583], ["Ga", 0.5003, 0.8344, 0.5584], ["Ga", 0.5003, 0.3343, 0.5592], ["Ga", 0.6662, 0.6655, 0.5588], ["Ga", 0.834, 0.9998, 0.5582], ["Ga", 0.6654, 0.1668, 0.5585], ["Ga", 0.833, 0.4997, 0.5592], ["Ga", 0.0012, 0.8338, 0.5599], ["Ga", 0.9986, 0.3344, 0.5586], ["N", 0.0, 0.5, 0.5446], ["N", 0.1667, 0.8333, 0.5446], ["N", 0.0, 0.0, 0.5446], ["N", 0.1667, 0.3333, 0.5446], ["N", 0.3333, 0.6667, 0.5446], ["N", 0.3333, 0.1667, 0.5446], ["N", 0.5, 0.5, 0.5446], ["N", 0.6667, 0.8333, 0.5446], ["N", 0.5, 0.0, 0.5446], ["N", 0.6667, 0.3333, 0.5446], ["N", 0.8333, 0.6667, 0.5446], ["N", 0.8333, 0.1667, 0.5446], ["Ga", 0.0, 0.5, 0.5016], ["Ga", 0.1667, 0.8333, 0.5016], ["Ga", 0.0, 0.0, 0.5016], ["Ga", 0.1667, 0.3333, 0.5016], ["Ga", 0.3333, 0.6667, 0.5016], ["Ga", 0.3333, 0.1667, 0.5016], ["Ga", 0.5, 0.5, 0.5016], ["Ga", 0.6667, 0.8333, 0.5016], ["Ga", 0.5, 0.0, 0.5016], ["Ga", 0.6667, 0.3333, 0.5016], ["Ga", 0.8333, 0.6667, 0.5016], ["Ga", 0.8333, 0.1667, 0.5016], ["N", 0.1667, 0.6667, 0.4876], ["N", 0.3333, 1.0, 0.4876], ["N", 0.1667, 0.1667, 0.4876], ["N", 0.3333, 0.5, 0.4876], ["N", 0.5, 0.8333, 0.4876], ["N", 0.5, 0.3333, 0.4876], ["N", 0.6667, 0.6667, 0.4876], ["N", 0.8333, 1.0, 0.4876], ["N", 0.6667, 0.1667, 0.4876], ["N", 0.8333, 0.5, 0.4876], ["N", 0.0, 0.8333, 0.4876], ["N", 1.0, 0.3333, 0.4876], ["Ga", 0.1667, 0.6667, 0.4447], ["Ga", 0.3333, 1.0, 0.4447], ["Ga", 0.1667, 0.1667, 0.4447], ["Ga", 0.3333, 0.5, 0.4447], ["Ga", 0.5, 0.8333, 0.4447], ["Ga", 0.5, 0.3333, 0.4447], ["Ga", 0.6667, 0.6667, 0.4447], ["Ga", 0.8333, 1.0, 0.4447], ["Ga", 0.6667, 0.1667, 0.4447], ["Ga", 0.8333, 0.5, 0.4447], ["Ga", 0.0, 0.8333, 0.4447], ["Ga", 1.0, 0.3333, 0.4447], ["N", 0.0, 0.5, 0.4306], ["N", 0.1667, 0.8333, 0.4306], ["N", 0.0, 0.0, 0.4306], ["N", 0.1667, 0.3333, 0.4306], ["N", 0.3333, 0.6667, 0.4306], ["N", 0.3333, 0.1667, 0.4306], ["N", 0.5, 0.5, 0.4306], ["N", 0.6667, 0.8333, 0.4306], ["N", 0.5, 0.0, 0.4306], ["N", 0.6667, 0.3333, 0.4306], ["N", 0.8333, 0.6667, 0.4306], ["N", 0.8333, 0.1667, 0.4306], ["Ga", 0.0, 0.5, 0.3877], ["Ga", 0.1667, 0.8333, 0.3877], ["Ga", 0.0, 0.0, 0.3877], ["Ga", 0.1667, 0.3333, 0.3877], ["Ga", 0.3333, 0.6667, 0.3877], ["Ga", 0.3333, 0.1667, 0.3877], ["Ga", 0.5, 0.5, 0.3877], ["Ga", 0.6667, 0.8333, 0.3877], ["Ga", 0.5, 0.0, 0.3877], ["Ga", 0.6667, 0.3333, 0.3877], ["Ga", 0.8333, 0.6667, 0.3877], ["Ga", 0.8333, 0.1667, 0.3877], ["N", 0.1667, 0.6667, 0.3736], ["N", 0.3333, 1.0, 0.3736], ["N", 0.1667, 0.1667, 0.3736], ["N", 0.3333, 0.5, 0.3736], ["N", 0.5, 0.8333, 0.3736], ["N", 0.5, 0.3333, 0.3736], ["N", 0.6667, 0.6667, 0.3736], ["N", 0.8333, 1.0, 0.3736], ["N", 0.6667, 0.1667, 0.3736], ["N", 0.8333, 0.5, 0.3736], ["N", 0.0, 0.8333, 0.3736], ["N", 1.0, 0.3333, 0.3736], ["H", 0.3333, 1.0, 0.3513], ["H", 0.1667, 0.1667, 0.3513], ["H", 0.3333, 0.5, 0.3513], ["H", 0.5, 0.8333, 0.3513], ["H", 0.6667, 0.6667, 0.3513], ["H", 0.6667, 0.1667, 0.3513], ["H", 0.8333, 0.5, 0.3513], ["H", 0.0, 0.8333, 0.3513], ["H", 1.0, 0.3333, 0.3513], ["Ga", 0.0078, 0.5006, 0.9972], ["Ga", 0.1692, 0.8312, 0.9995], ["Ga", 0.001, 0.9967, 0.9998], ["Ga", 0.1679, 0.3273, 0.0018], ["Ga", 0.3421, 0.6685, 0.9968], ["Ga", 0.333, 0.1642, 0.0003], ["Ga", 0.5004, 0.4962, 0.9994], ["Ga", 0.6704, 0.8343, 0.0011], ["Ga", 0.5038, 0.0011, 0.0041], ["Ga", 0.6674, 0.3343, 0.0003], ["Ga", 0.8376, 0.6666, 0.9989], ["Ga", 0.8341, 0.1643, 0.0021], ["N", 0.1729, 0.6658, 0.0131], ["N", 0.334, 0.9994, 0.0145], ["N", 0.1668, 0.1613, 0.015], ["N", 0.3356, 0.4988, 0.0134], ["N", 0.504, 0.8327, 0.0147], ["N", 0.4994, 0.3314, 0.0143], ["N", 0.6686, 0.6638, 0.013], ["N", 0.8368, 0.999, 0.015], ["N", 0.6705, 0.1699, 0.0155], ["N", 0.839, 0.5005, 0.0127], ["N", 0.0019, 0.831, 0.0142], ["N", 0.002, 0.3325, 0.0136], ["Ga", 0.1677, 0.6663, 0.056], ["Ga", 0.3323, 0.9998, 0.0572], ["Ga", 0.1665, 0.1655, 0.0573], ["Ga", 0.3341, 0.5008, 0.0564], ["Ga", 0.4998, 0.832, 0.0572], ["Ga", 0.4997, 0.3331, 0.057], ["Ga", 0.6672, 0.6659, 0.0565], ["Ga", 0.8342, 0.9999, 0.0574], ["Ga", 0.6676, 0.1678, 0.0578], ["Ga", 0.835, 0.5006, 0.0561], ["Ga", 0.0002, 0.833, 0.0567], ["Ga", 0.0004, 0.3342, 0.0567], ["N", 0.0, 0.5, 0.071], ["N", 0.1667, 0.8333, 0.071], ["N", 0.0, 0.0, 0.071], ["N", 0.1667, 0.3333, 0.071], ["N", 0.3333, 0.6667, 0.071], ["N", 0.3333, 0.1667, 0.071], ["N", 0.5, 0.5, 0.071], ["N", 0.6667, 0.8333, 0.071], ["N", 0.5, 0.0, 0.071], ["N", 0.6667, 0.3333, 0.071], ["N", 0.8333, 0.6667, 0.071], ["N", 0.8333, 0.1667, 0.071], ["Ga", 0.0, 0.5, 0.114], ["Ga", 0.1667, 0.8333, 0.114], ["Ga", 0.0, 0.0, 0.114], ["Ga", 0.1667, 0.3333, 0.114], ["Ga", 0.3333, 0.6667, 0.114], ["Ga", 0.3333, 0.1667, 0.114], ["Ga", 0.5, 0.5, 0.114], ["Ga", 0.6667, 0.8333, 0.114], ["Ga", 0.5, 0.0, 0.114], ["Ga", 0.6667, 0.3333, 0.114], ["Ga", 0.8333, 0.6667, 0.114], ["Ga", 0.8333, 0.1667, 0.114], ["N", 0.1667, 0.6667, 0.128], ["N", 0.3333, 1.0, 0.128], ["N", 0.1667, 0.1667, 0.128], ["N", 0.3333, 0.5, 0.128], ["N", 0.5, 0.8333, 0.128], ["N", 0.5, 0.3333, 0.128], ["N", 0.6667, 0.6667, 0.128], ["N", 0.8333, 1.0, 0.128], ["N", 0.6667, 0.1667, 0.128], ["N", 0.8333, 0.5, 0.128], ["N", 0.0, 0.8333, 0.128], ["N", 1.0, 0.3333, 0.128], ["Ga", 0.1667, 0.6667, 0.171], ["Ga", 0.3333, 1.0, 0.171], ["Ga", 0.1667, 0.1667, 0.171], ["Ga", 0.3333, 0.5, 0.171], ["Ga", 0.5, 0.8333, 0.171], ["Ga", 0.5, 0.3333, 0.171], ["Ga", 0.6667, 0.6667, 0.171], ["Ga", 0.8333, 1.0, 0.171], ["Ga", 0.6667, 0.1667, 0.171], ["Ga", 0.8333, 0.5, 0.171], ["Ga", 0.0, 0.8333, 0.171], ["Ga", 1.0, 0.3333, 0.171], ["N", 0.0, 0.5, 0.185], ["N", 0.1667, 0.8333, 0.185], ["N", 0.0, 0.0, 0.185], ["N", 0.1667, 0.3333, 0.185], ["N", 0.3333, 0.6667, 0.185], ["N", 0.3333, 0.1667, 0.185], ["N", 0.5, 0.5, 0.185], ["N", 0.6667, 0.8333, 0.185], ["N", 0.5, 0.0, 0.185], ["N", 0.6667, 0.3333, 0.185], ["N", 0.8333, 0.6667, 0.185], ["N", 0.8333, 0.1667, 0.185], ["Ga", 0.0, 0.5, 0.2279], ["Ga", 0.1667, 0.8333, 0.2279], ["Ga", 0.0, 0.0, 0.2279], ["Ga", 0.1667, 0.3333, 0.2279], ["Ga", 0.3333, 0.6667, 0.2279], ["Ga", 0.3333, 0.1667, 0.2279], ["Ga", 0.5, 0.5, 0.2279], ["Ga", 0.6667, 0.8333, 0.2279], ["Ga", 0.5, 0.0, 0.2279], ["Ga", 0.6667, 0.3333, 0.2279], ["Ga", 0.8333, 0.6667, 0.2279], ["Ga", 0.8333, 0.1667, 0.2279], ["N", 0.1667, 0.6667, 0.242], ["N", 0.3333, 1.0, 0.242], ["N", 0.1667, 0.1667, 0.242], ["N", 0.3333, 0.5, 0.242], ["N", 0.5, 0.8333, 0.242], ["N", 0.5, 0.3333, 0.242], ["N", 0.6667, 0.6667, 0.242], ["N", 0.8333, 1.0, 0.242], ["N", 0.6667, 0.1667, 0.242], ["N", 0.8333, 0.5, 0.242], ["N", 0.0, 0.8333, 0.242], ["N", 1.0, 0.3333, 0.242], ["H", 0.3333, 1.0, 0.2644], ["H", 0.1667, 0.1667, 0.2644], ["H", 0.3333, 0.5, 0.2644], ["H", 0.5, 0.8333, 0.2644], ["H", 0.6667, 0.6667, 0.2644], ["H", 0.6667, 0.1667, 0.2644], ["H", 0.8333, 0.5, 0.2644], ["H", 0.0, 0.8333, 0.2644], ["H", 1.0, 0.3333, 0.2644], ["Ta", 0.2775, 0.646, 0.8689], ["O", 0.8217, 0.6659, 0.6581], ["O", 0.2479, 0.2744, 0.8264], ["O", 0.2942, 0.1834, 0.6526], ["O", 0.525, 0.3094, 0.8489], ["Ta", 0.9348, 0.5792, 0.7732], ["Ta", 0.8319, 0.997, 0.9354], ["O", 0.8356, 0.4403, 0.8739], ["O", 0.9979, 0.1654, 0.9174], ["O", 0.8082, 0.2958, 0.9159], ["N", 0.6259, 0.4595, 0.9038], ["O", 0.9142, 0.7185, 0.7978], ["Y", 0.9351, 0.2775, 0.881], ["O", 0.1486, 0.0023, 0.9103], ["O", 0.461, 0.732, 0.6995], ["O", 0.4055, 0.5991, 0.8962], ["Y", 0.7987, 0.2644, 0.8106], ["N", 0.7196, 0.0221, 0.7472], ["O", 0.9974, 0.3311, 0.8361], ["O", 0.2641, 0.0913, 0.7714], ["O", 0.9724, 0.1148, 0.8607], ["O", 0.5126, 0.4778, 0.8087], ["Y", 0.3629, 0.8544, 0.9359], ["Y", 0.5626, 0.7911, 0.7426], ["N", 0.518, 0.1697, 0.9102], ["Ta", 0.1311, 0.184, 0.6735], ["O", 0.5254, 0.247, 0.7269], ["O", 0.6505, 0.8756, 0.8549], ["O", 0.1683, 0.3065, 0.9615], ["O", 0.8995, 0.5757, 0.7276], ["O", 0.1947, 0.6884, 0.7088], ["Ta", 0.6546, 0.1687, 0.9397], ["Y", 0.2373, 0.9384, 0.8698], ["Y", 0.8065, 0.9933, 0.6856], ["O", 0.7388, 0.6599, 0.8417], ["Ta", 0.0257, 0.8387, 0.9371], ["O", 0.6573, 0.3216, 0.6573], ["Y", 0.4284, 0.4542, 0.8553], ["N", 0.6743, 0.0057, 0.9127], ["O", 0.7206, 0.7814, 0.7092], ["Ta", 0.4937, 0.3328, 0.9309], ["N", 0.4996, 0.9817, 0.6574], ["Ta", 0.696, 0.6273, 0.7999], ["N", 0.3195, 0.3049, 0.9089], ["N", 0.7097, 0.4929, 0.7702], ["Ta", 0.6408, 0.3018, 0.8775], ["N", 0.9948, 0.9894, 0.9578], ["O", 0.6936, 0.8426, 0.9606], ["Ta", 0.0504, 0.1927, 0.8232], ["Ta", 0.1968, 0.6197, 0.7477], ["Ta", 0.6109, 0.1144, 0.7419], ["N", 0.6539, 0.3257, 0.9587], ["Ta", 0.174, 0.1698, 0.9327], ["O", 0.2046, 0.8392, 0.6592], ["Y", 0.1271, 0.9091, 0.8017], ["O", 0.4626, 0.9615, 0.7203], ["O", 0.039, 0.8599, 0.8501], ["N", 0.9918, 0.0071, 0.6598], ["O", 0.9842, 0.2104, 0.6957], ["N", 0.977, 0.9961, 0.8095], ["Ta", 0.1734, 0.065, 0.7342], ["O", 0.3368, 0.5784, 0.8397], ["Y", 0.9841, 0.2772, 0.7422], ["Y", 0.865, 0.5108, 0.9274], ["Y", 0.9369, 0.6297, 0.8487], ["N", 0.921, 0.1787, 0.7888], ["Y", 0.0249, 0.7141, 0.6875], ["O", 0.1247, 0.4988, 0.8915], ["O", 0.8686, 0.4823, 0.8118], ["O", 0.861, 0.6778, 0.9575], ["O", 0.8021, 0.1392, 0.6528], ["N", 0.683, 0.1641, 0.8574], ["Y", 0.8425, 0.319, 0.6761], ["O", 0.1659, 0.7095, 0.8493], ["N", 0.3705, 0.6774, 0.9553], ["O", 0.8022, 0.1327, 0.9618], ["O", 0.9902, 0.5186, 0.658], ["N", 0.026, 0.4727, 0.768], ["O", 0.3659, 0.6968, 0.7659], ["O", 0.9967, 0.7145, 0.9046], ["Y", 0.2974, 0.5262, 0.6843], ["N", 0.9928, 0.0364, 0.7437], ["Y", 0.4288, 0.2307, 0.8035], ["O", 0.5079, 0.4858, 0.958], ["Ta", 0.7001, 0.4251, 0.7321], ["O", 0.1236, 0.7418, 0.7681], ["N", 0.1699, 0.8373, 0.9579], ["Y", 0.5785, 0.6687, 0.928], ["O", 0.6806, 0.8187, 0.6535], ["O", 0.322, 0.1757, 0.9593], ["N", 0.7009, 0.7822, 0.7807], ["O", 0.1677, 0.3502, 0.6526], ["N", 0.3858, 0.8498, 0.8846], ["Ta", 0.8635, 0.9848, 0.7753], ["Ta", 0.3771, 0.8468, 0.6813], ["O", 0.5116, 0.0146, 0.9636], ["Y", 0.2066, 0.4848, 0.9349], ["N", 0.2508, 0.2228, 0.7081], ["Ta", 0.5888, 0.9749, 0.8751], ["O", 0.1935, 0.4607, 0.728], ["O", 0.8104, 0.8515, 0.9087], ["N", 0.4863, 0.509, 0.6602], ["O", 0.0248, 0.4978, 0.9566], ["N", 0.7761, 0.2862, 0.7253], ["O", 0.5939, 0.1682, 0.7814], ["Ta", 0.6628, 0.6622, 0.6758], ["O", 0.3208, 0.6817, 0.6536], ["Y", 0.8579, 0.8864, 0.8572], ["Y", 0.4722, 0.2992, 0.6815], ["O", 0.6349, 0.5058, 0.7045], ["O", 0.3148, 0.0359, 0.8285], ["O", 0.1329, 0.9062, 0.7145]]}, "definitions": "The barrier for holes is the channel's valence edge less the insulator's, and that for electrons is the insulator's conduction edge less the channel's. By our own rule, the glass's valence edge passes over one filled level for every 20 anions, which in oxides usually puts it 0.2 to 0.7 eV under the highest, and with nitrogen can put it further. Its conduction edge passes over up to as many empty levels that are spread over fewer than ten atoms.", "run_times": ["r²SCAN and HSE06 on the channel's crystal (4 atoms): 11 s on 16 vCPUs (Intel Xeon).", "melt, quench and vibrations of the glass with PET-MAD, 6 runs (104 atoms): 2,292 to 4,140 s each on 4 vCPUs (AMD EPYC).", "r²SCAN relaxation of the glass in the DFT code, 6 runs (104 atoms): 187 to 1,964 s each on 16 vCPUs (AMD EPYC, Intel Xeon).", "levels of the glass in the DFT code, once with HSE06 and twice with dielectric-dependent PBE0, 6 runs (104 atoms): 296 to 959 s each on 16 vCPUs (AMD EPYC, Intel Xeon).", "melt and quench of the insulator on the channel with PET-MAD, 10 runs (280 atoms): 1,404 to 2,167 s each on 16 vCPUs (AMD EPYC).", "r²SCAN relaxation of the stack in the DFT code, 10 runs (370 atoms): 346 to 1,649 s each on 16 vCPUs (AMD EPYC, Intel Xeon)."]}